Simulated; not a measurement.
{"formula": "Sr3CaNi2W2O12", "space_group": "P1", "property": "altermagnetism and spin splitting", "method": {"name": "r²SCAN+U (U = 2.4 eV on Ni and 3 eV on W)", "program": "dft", "known_error": "Its classing of a given order agreed with a second analysis for all 137 antiferromagnets in our tests, so it is as sure as the calculated order and structure."}, "notes": ["The values leave out spin–orbit coupling.", "The remaining notes are on the crystal's structure and ground state.", "In our tests on oxides of divalent Mn or Ni, the gap in r²SCAN with a U was mostly too narrow, by up to 1.8 eV.", "r²SCAN+U can choose the wrong magnetic order, or give one to a crystal that really has none."], "values": {"is_altermagnet": false, "largest_spin_moment_within_a_sphere_μB": 1.71}, "structure": {"cell": {"a": 5.553, "b": 5.56, "c": 7.855, "alpha": 90.08, "beta": 90.03, "gamma": 90}, "sites": [["Sr", "1a", 0, 0, 0], ["Sr", "1a", 0.009, 0.0439, 0.5013], ["Sr", "1a", 0.5072, 0.5047, 0.0009], ["Ca", "1a", 0.5015, 0.5581, 0.4992], ["Ni", "1a", 0.0055, 0.5227, 0.7491], ["Ni", "1a", 0.5053, 0.0252, 0.2519], ["W", "1a", 0.0039, 0.523, 0.2538], ["W", "1a", 0.5072, 0.0241, 0.748], ["O", "1a", 0.0574, 0.5174, 0.0118], ["O", "1a", 0.2194, 0.7913, 0.2767], ["O", "1a", 0.2373, 0.81, 0.7276], ["O", "1a", 0.2786, 0.3185, 0.2933], ["O", "1a", 0.3039, 0.2991, 0.7086], ["O", "1a", 0.4516, 0.0422, 0.9896], ["O", "1a", 0.5579, 0.9927, 0.5085], ["O", "1a", 0.7178, 0.7543, 0.7816], ["O", "1a", 0.7388, 0.7382, 0.2201], ["O", "1a", 0.7782, 0.233, 0.7716], ["O", "1a", 0.7967, 0.2511, 0.2277], ["O", "1a", 0.9328, 0.5263, 0.4924]], "relaxed_in": "r²SCAN+U (U = 2.4 eV on Ni and 3 eV on W)", "starting_structure": "a calculated one from the Materials Project"}, "ground_state": {"method": "r²SCAN+U", "program": "dft", "energy_above_hull_meV_per_atom": 10, "magnetic_order": "antiferromagnetic"}, "notes_on_the_results": {"notes": ["In the calculated order, spins are opposed in half of the Ni1–Ni2 pairs at 5.53 Å and in half at 5.55 Å. An element's sites are numbered as they come in the structure. The real crystal's pattern can be another.", "It isn't an altermagnet, since a translation takes one spin's atoms to the other's, which makes the two spins' bands the same at every k-point. None of the orders that were searched is one."]}}